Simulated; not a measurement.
{"material": "I4/m Ti₄O₅(001) on Pm-3m HoMg(111)", "family": "joints between two conductors", "design": {"substrate": "HoMg", "film": "Ti4O5", "fit": 1}, "method": "One abrupt interface between two stoichiometric slabs in vacuum, at 0 K, with the film strained to the substrate. Indices are on the axes of each space group's standard setting. Each crystal was relaxed beforehand in r²SCAN+rVV10 in VASP. The learned potential PET-MAD ranked its faces and endings, and with D3 chose the arrangement, and but for magnetic metals and some other magnets set the film's thinning and inner displacements and each slab's far face, which DFT holds as they are. r²SCAN+rVV10 in our DFT code (PAW, 480 eV, dipole correction) relaxed up to 6 Å on each side of the interface, and the same atoms of each slab alone, for up to three pairs of endings. The values are those of the pair with the highest work of separation less the cost of its two cuts, which is the potential's less what the bare slabs gain in DFT.", "check_against_measurements": {"summary": "The works were compared with published values for 30 pairs. The 6 pairs of solid elements, whose values rest on estimated surface energies, were 0.27 J/m² off (root mean square), but the 24 of a metal on a carbide, nitride or boride, mostly measured as liquid drops and then raised by 28% (the median by which the solid metals' calculated surface energies exceed their liquids' measured surface tensions), were 1.3 J/m² too high on average, and their differences hardly beat predicting none (1.15 against 1.26 J/m²). The work functions of 41 faces, nearly all of elements, were 0.31 eV off, and 0.11 eV too low on average. Works between other compounds, and the distance, are unchecked. About a fifth of the library was added after this comparison: most of its magnets, ordered alloys and semimetals, every crystal of over 24 atoms, and those with Pr, Nd or a noble gas.", "properties": {"work of separation": {"bar": "missed, with an error in a change of 1.18 J/m², against a bar of 0.45 and 1.44 for predicting no change", "least_change_taken_as_resolved": "1.45 J/m²"}, "contact potential": {"bar": "missed, with an error in a change of 0.41 eV, against a bar of 0.30 and 0.82 for predicting no change", "least_change_taken_as_resolved": "0.45 eV"}}}, "known_limit": "Where our DFT code holds a lanthanide's 4f shell in the core, it uses pslibrary's PAW files with an added f projector. That projector was set by agreement with VASP, so a repeat in VASP isn't wholly independent.", "warnings": ["The 4f electrons of Ho are held in the core, as for a trivalent atom, by pslibrary's PAW files with an added f projector that was set by agreement with VASP.", "Nothing tests how far the two crystals would react in time, or whether this interface could be grown. Other faces, endings or oxygen contents can give very different values."], "caution": "Some of these results are doubtful; see the notes after them.", "substrate": {"formula": "HoMg", "space_group": "Pm-3m", "lattice_lengths_A": [3.764, 3.764, 3.764], "face": "(111)", "cells_in_the_ending": 1, "outer_planes_before_relaxing": "Ho, Mg at 1.1 Å, Ho at 2.2 Å", "on_the_relaxed_bare_face": "each element's outermost atom lies at a depth of 0.0 Å for Ho and 1.0 Å for Mg", "bare_work_function_eV": 2.82}, "film": {"formula": "Ti4O5", "space_group": "I4/m", "lattice_lengths_A": [6.59, 6.59, 4.143], "face": "(001)", "cells_in_the_ending": 1, "outer_planes_before_relaxing": "Ti₄O₅, Ti₄O₅ at 2.1 Å", "on_the_relaxed_bare_face": "each element's outermost atom lies at a depth of 0.0 Å for O and 0.4 Å for Ti", "note": "The lattice lengths are the unstrained crystal's, and the bare levels the strained film's.", "bare_work_function_eV": 2.06}, "fit": "3 cells of Ti₄O₅(001) on 5 of HoMg(111), with [110] along [1-21], in 122.7 Å² and 222 atoms; the film is strained by −1.1% and −4.8% in the plane and +2.3% along its normal", "values": {"work_of_separation_J_per_m2": 2.07, "shortest_distance_across_A": 2.21, "contact_potential_eV": -0.76}, "standard_errors": {}, "definitions": {"work_of_separation_J_per_m2": "The energy to part the interface into two relaxed slabs, with the film still strained.", "shortest_distance_across_A": "The shortest distance between an atom of the substrate and one of the film.", "contact_potential_eV": "The film's work function less the substrate's, on the bare faces that join."}, "search": ["the learned potential PET-MAD, with D3's dispersion, relaxed 32 placings of 2 pairs of endings, and has a work of separation of 1.87 J/m² for this one", "HoMg ends, before relaxing and in one cell of its face, in Ho, Mg at 1.1 Å, Ho at 2.2 Å", "Ti₄O₅ ends, before relaxing and in one cell of its face, in Ti₄O₅, Ti₄O₅ at 2.1 Å", "the potential has no spin, and was given Y in place of Ho"], "other_endings": ["in the same DFT with HoMg ending in Mg, Ho at 1.1 Å, Mg at 2.2 Å, which ranks 0.60 J/m² behind: contact potential −1.50 eV and work of separation 1.48 J/m², with a bare work function of 3.56 eV for HoMg and O–Mg nearest across (its joined cell's furthest atom, of Mg, moved 1.10 Å)"], "bonding": "shortest distance across 2.21 Å (O–Ho, the film's atom first); contacts within 1.17 times their covalent radii and 0.7 Å of both atoms' shortest: O–Ho 12.2 per nm² at 2.21–2.64 Å, Ti–Ho 2.4 per nm² at 2.87–3.29 Å, Ti–Mg 6.5 per nm² at 3.01–3.44 Å", "structure": {"cell_A": [[0.0, 9.219, 0.0], [-13.307, -4.61, 0.0], [0.0, 0.0, 38.4]], "symbols": "Mg Ho Mg Ho Mg Ho Mg Ho Mg Ho Mg Ho Mg Ho Mg Ho Mg Ho Mg Ho Mg Ho Mg Ho Mg Ho Mg Ho Mg Ho Mg Ho Mg Ho Mg Ho Mg Ho Mg Ho Mg Ho Mg Ho Mg Ho Mg Ho Mg Ho Mg Ho Mg Ho Mg Ho Mg Ho Mg Ho Ti Ti Ti Ti O O O O O Ti Ti Ti Ti O O O O O Ti Ti Ti Ti O O O O O Ti Ti Ti Ti O O O O O Ti Ti Ti Ti O O O O O Ti Ti Ti Ti O O O O O Ti Ti Ti Ti O O O O O Ti Ti Ti Ti O O O O O Ti Ti Ti Ti O O O O O Ti Ti Ti Ti O O O O O Ti Ti Ti Ti O O O O O Ti Ti Ti Ti O O O O O Ti Ti Ti Ti O O O O O Ti Ti Ti Ti O O O O O Ti Ti Ti Ti O O O O O Ti Ti Ti Ti O O O O O Ti Ti Ti Ti O O O O O Ti Ti Ti Ti O O O O O", "substrate_atoms": 60, "positions_from_the_learned_potential_A": [[-10.65, 3.07, 6.96], [-7.99, 1.53, 8.01], [-10.65, -0.01, 8.79], [-10.65, 3.07, 10.02], [-7.98, 1.54, 11.19], [-10.65, 0.0, 12.23], [-10.65, 3.07, 13.31], [-7.94, 1.5, 14.37], [-10.68, 0.02, 15.35], [-10.59, 3.15, 16.47], [-7.94, 1.65, 17.41], [-10.73, 0.24, 18.44], [-5.32, 3.07, 6.96], [-2.66, 1.53, 8.01], [-5.32, -0.01, 8.79], [-5.32, 3.07, 10.02], [-2.66, 1.54, 11.19], [-5.32, 0.0, 12.23], [-5.32, 3.07, 13.31], [-2.68, 1.49, 14.5], [-5.36, 0.05, 15.96], [-5.25, 3.2, 16.68], [-2.52, 1.42, 17.71], [-7.46, -0.46, 19.65], [-7.98, -1.54, 6.96], [-5.32, 6.14, 8.01], [-7.98, 4.6, 8.79], [-7.99, -1.54, 10.02], [-5.32, 6.15, 11.19], [-7.98, 4.61, 12.23], [-7.98, -1.54, 13.31], [-5.28, 6.2, 14.52], [-7.91, 4.54, 15.26], [-8.05, -1.58, 16.42], [-5.39, 6.39, 17.89], [-7.9, 4.62, 18.32], [-0.0, 3.07, 6.96], [-10.65, -3.08, 8.01], [-0.0, 9.21, 8.79], [-0.0, 3.07, 10.02], [-10.64, -3.07, 11.19], [0.0, 0.0, 12.23], [-0.0, 3.07, 13.31], [-10.69, -3.1, 14.5], [-0.09, -0.01, 15.93], [-0.0, 3.12, 16.86], [-10.55, -2.82, 17.89], [-12.07, 4.21, 19.51], [-2.66, 7.68, 6.96], [-0.0, 6.14, 8.01], [-2.66, 4.6, 8.79], [-2.66, 7.68, 10.02], [-13.3, 1.54, 11.19], [-2.66, 4.61, 12.23], [-2.66, 7.68, 13.31], [-0.03, 6.2, 14.47], [-2.59, 4.58, 15.65], [-2.75, 7.58, 16.72], [-0.1, 6.29, 17.73], [-2.92, 4.32, 19.34], [-8.34, -1.78, 31.11], [-6.64, 2.1, 31.1], [-9.26, 1.01, 31.1], [-5.63, -0.67, 31.13], [-7.47, 0.14, 31.43], [-4.81, 1.1, 31.37], [-10.09, -0.77, 31.42], [-6.52, 6.67, 31.25], [-8.45, 2.88, 31.44], [-8.25, 2.87, 29.31], [-6.66, 6.57, 29.08], [-4.75, 1.05, 29.24], [-10.2, -0.82, 29.29], [-7.47, 4.72, 29.17], [-9.24, 1.04, 29.13], [-5.69, -0.81, 29.19], [-6.54, 1.87, 29.04], [-8.36, -1.6, 29.17], [-8.22, -1.82, 27.18], [-6.66, 1.89, 26.92], [-9.17, 0.94, 26.99], [-5.76, -0.91, 27.14], [-7.46, 0.03, 27.04], [-4.83, 0.97, 27.04], [-10.09, -0.92, 27.13], [-6.54, 6.37, 26.97], [-8.38, 2.86, 27.19], [-8.26, 2.65, 25.12], [-6.69, 6.37, 24.88], [-4.74, 0.84, 24.93], [-10.22, -1.0, 25.05], [-7.47, 4.51, 25.02], [-9.27, 0.85, 24.92], [-5.68, -1.02, 25.05], [-6.55, 1.67, 24.84], [-8.39, -1.82, 25.11], [-8.28, -2.07, 23.04], [-6.7, 1.69, 22.69], [-9.18, 0.76, 22.75], [-5.76, -1.13, 22.95], [-7.47, -0.2, 22.83], [-4.83, 0.74, 22.89], [-10.13, -1.09, 22.95], [-6.57, 6.13, 22.87], [-8.4, 2.68, 22.97], [-8.37, 2.41, 20.82], [-6.47, 6.15, 20.85], [-4.76, 0.68, 20.94], [-10.19, -1.37, 20.91], [-7.55, 4.4, 20.61], [-9.3, 0.53, 20.59], [-5.69, -1.16, 20.85], [-6.57, 1.47, 20.58], [-8.32, -2.14, 20.92], [-3.9, 2.83, 31.11], [-2.2, 6.71, 31.1], [-4.83, 5.62, 31.1], [-1.2, 3.94, 31.13], [-3.03, 4.75, 31.43], [-0.38, 5.71, 31.37], [-5.65, 3.84, 31.42], [-2.08, 2.06, 31.25], [-4.01, 7.49, 31.44], [-3.82, 7.48, 29.31], [-2.22, 1.96, 29.08], [-0.31, 5.66, 29.24], [-5.76, 3.79, 29.29], [-3.03, 0.11, 29.17], [-4.8, 5.64, 29.13], [-1.25, 3.8, 29.19], [-2.11, 6.48, 29.04], [-3.93, 3.01, 29.17], [-3.79, 2.79, 27.18], [-2.22, 6.5, 26.92], [-4.73, 5.55, 26.99], [-1.32, 3.7, 27.14], [-3.02, 4.64, 27.04], [-0.39, 5.58, 27.04], [-5.66, 3.69, 27.13], [-2.1, 1.77, 26.97], [-3.95, 7.47, 27.19], [-3.83, 7.25, 25.12], [-2.26, 1.77, 24.82], [-0.31, 5.45, 24.91], [-5.78, 3.59, 25.04], [-3.05, -0.09, 24.98], [-4.84, 5.45, 24.92], [-1.23, 3.58, 25.02], [-2.12, 6.27, 24.85], [-3.96, 2.77, 25.07], [-3.82, 2.57, 22.96], [-2.24, 6.27, 22.71], [-4.75, 5.32, 22.75], [-1.28, 3.48, 22.93], [-3.0, 4.41, 22.84], [-0.38, 5.33, 22.79], [-5.68, 3.48, 22.88], [-2.12, 1.55, 22.77], [-3.97, 7.24, 22.98], [-3.87, 7.04, 20.84], [-2.17, 1.57, 20.71], [-0.25, 5.29, 20.57], [-5.74, 3.39, 20.69], [-3.08, -0.24, 20.68], [-4.69, 5.14, 20.67], [-1.21, 3.44, 20.82], [-2.1, 6.04, 20.65], [-3.92, 2.56, 20.77], [-12.77, 2.83, 31.11], [-11.07, -2.51, 31.1], [-0.39, 1.01, 31.1], [-10.07, 3.94, 31.13], [-11.91, 4.75, 31.43], [-9.25, 5.71, 31.37], [-1.22, 8.45, 31.42], [-10.95, 2.06, 31.25], [-12.88, -1.73, 31.44], [-12.69, -1.74, 29.31], [-11.1, 1.96, 29.08], [-9.18, 5.66, 29.24], [-1.33, 8.4, 29.29], [-11.9, 0.11, 29.17], [-0.37, 1.04, 29.13], [-10.12, 3.8, 29.19], [-10.98, -2.74, 29.04], [-12.8, 3.01, 29.17], [-12.66, 2.79, 27.18], [-11.09, -2.72, 26.92], [-0.3, 0.94, 26.99], [-10.2, 3.7, 27.14], [-11.89, 4.64, 27.04], [-9.26, 5.58, 27.04], [-1.22, 8.3, 27.13], [-10.98, 1.77, 26.97], [-12.82, -1.75, 27.19], [-12.7, -1.97, 25.11], [-11.14, 1.76, 24.9], [-9.16, 5.46, 24.95], [-1.35, 8.2, 25.02], [-11.92, -0.1, 25.0], [-0.4, 0.84, 24.94], [-10.1, 3.58, 25.04], [-10.98, -2.94, 24.88], [-12.83, 2.78, 25.12], [-12.75, 2.54, 23.06], [-11.08, -2.96, 22.78], [-0.38, 0.66, 22.87], [-10.21, 3.51, 22.92], [-11.94, 4.42, 22.91], [-9.21, 5.32, 22.95], [-1.29, 8.08, 22.88], [-11.02, 1.54, 22.92], [-12.85, -2.08, 22.98], [-12.81, -1.99, 20.04], [-11.01, 1.69, 20.96], [-9.42, 5.31, 20.94], [-1.41, 7.98, 20.73], [-11.82, -0.26, 20.62], [-0.36, 0.68, 20.76], [-10.24, 3.5, 20.82], [-11.23, -3.09, 20.63], [-12.83, 2.58, 20.98]], "relaxed_positions_A": [[-10.65, 3.07, 6.96], [-7.99, 1.53, 8.01], [-10.65, -0.01, 8.79], [-10.65, 3.07, 10.02], [-7.98, 1.54, 11.19], [-10.65, 0.0, 12.23], [-10.65, 3.07, 13.31], [-7.98, 1.53, 14.32], [-10.68, -0.0, 15.31], [-10.57, 3.11, 16.47], [-7.9, 1.57, 17.38], [-10.76, 0.16, 18.38], [-5.32, 3.07, 6.96], [-2.66, 1.53, 8.01], [-5.32, -0.01, 8.79], [-5.32, 3.07, 10.02], [-2.66, 1.54, 11.19], [-5.32, 0.0, 12.23], [-5.32, 3.07, 13.31], [-2.66, 1.5, 14.41], [-5.37, 0.05, 15.76], [-5.28, 3.22, 16.54], [-2.55, 1.48, 17.57], [-7.51, -0.58, 19.64], [-7.98, -1.54, 6.96], [-5.32, 6.14, 8.01], [-7.98, 4.6, 8.79], [-7.99, -1.54, 10.02], [-5.32, 6.15, 11.19], [-7.98, 4.61, 12.23], [-7.98, -1.54, 13.31], [-5.31, 6.17, 14.42], [-7.95, 4.57, 15.23], [-8.07, -1.6, 16.39], [-5.39, 6.36, 17.78], [-7.94, 4.57, 18.25], [-0.0, 3.07, 6.96], [-10.65, -3.08, 8.01], [-0.0, 9.21, 8.79], [-0.0, 3.07, 10.02], [-10.64, -3.07, 11.19], [0.0, 0.0, 12.23], [0.0, 3.07, 13.31], [-10.66, -3.1, 14.43], [-0.05, 0.01, 15.79], [-0.03, 3.12, 16.78], [-10.64, -2.92, 17.75], [-12.12, 4.12, 19.5], [-2.66, 7.68, 6.96], [-0.0, 6.14, 8.01], [-2.66, 4.6, 8.79], [-2.66, 7.68, 10.02], [-13.3, 1.54, 11.19], [-2.66, 4.61, 12.23], [-2.66, 7.68, 13.31], [0.0, 6.2, 14.42], [-2.61, 4.62, 15.61], [-2.73, 7.64, 16.65], [-0.14, 6.27, 17.66], [-3.0, 4.35, 19.34], [-8.46, -2.12, 31.06], [-6.76, 1.76, 31.04], [-9.39, 0.67, 31.05], [-5.76, -1.01, 31.07], [-7.59, -0.21, 31.37], [-4.94, 0.75, 31.31], [-10.21, -1.12, 31.36], [-6.64, 6.32, 31.2], [-8.57, 2.54, 31.38], [-8.38, 2.52, 29.26], [-6.78, 6.23, 29.03], [-4.87, 0.7, 29.18], [-10.32, -1.16, 29.24], [-7.59, 4.38, 29.12], [-9.36, 0.69, 29.07], [-5.81, -1.15, 29.13], [-6.67, 1.53, 28.99], [-8.49, -1.95, 29.12], [-8.35, -2.17, 27.12], [-6.78, 1.54, 26.87], [-9.29, 0.59, 26.94], [-5.88, -1.25, 27.08], [-7.58, -0.31, 26.99], [-4.95, 0.62, 26.98], [-10.21, -1.27, 27.07], [-6.66, 6.03, 26.91], [-8.51, 2.52, 27.13], [-8.36, 2.43, 25.04], [-6.76, 6.09, 24.83], [-4.9, 0.48, 24.93], [-10.26, -1.16, 25.0], [-7.55, 4.25, 24.92], [-9.3, 0.63, 24.85], [-5.83, -1.32, 24.98], [-6.62, 1.47, 24.79], [-8.51, -2.16, 25.02], [-8.35, -2.19, 22.93], [-6.73, 1.51, 22.64], [-9.3, 0.49, 22.7], [-5.79, -1.23, 22.88], [-7.54, -0.35, 22.77], [-4.85, 0.58, 22.86], [-10.25, -1.29, 22.9], [-6.6, 6.04, 22.78], [-8.52, 2.42, 22.84], [-8.42, 2.36, 20.63], [-6.57, 5.96, 20.69], [-4.82, 0.69, 20.78], [-10.27, -1.44, 20.82], [-7.66, 4.26, 20.54], [-9.34, 0.47, 20.58], [-5.79, -1.26, 20.84], [-6.68, 1.37, 20.55], [-8.39, -2.23, 20.86], [-4.03, 2.49, 31.06], [-2.33, 6.37, 31.04], [-4.95, 5.28, 31.05], [-1.32, 3.6, 31.07], [-3.16, 4.4, 31.37], [-0.5, 5.36, 31.31], [-5.78, 3.49, 31.36], [-2.21, 1.71, 31.2], [-4.14, 7.14, 31.38], [-3.94, 7.13, 29.26], [-2.35, 1.62, 29.03], [-0.44, 5.31, 29.18], [-5.89, 3.45, 29.24], [-3.16, -0.23, 29.12], [-4.93, 5.3, 29.07], [-1.38, 3.45, 29.13], [-2.23, 6.14, 28.99], [-4.05, 2.66, 29.12], [-3.91, 2.44, 27.12], [-2.35, 6.15, 26.87], [-4.86, 5.2, 26.94], [-1.45, 3.36, 27.08], [-3.15, 4.3, 26.99], [-0.52, 5.23, 26.98], [-5.78, 3.34, 27.07], [-2.23, 1.42, 26.91], [-4.07, 7.13, 27.13], [-3.92, 7.03, 25.05], [-2.31, 1.44, 24.85], [-0.45, 5.1, 24.86], [-5.81, 3.41, 24.97], [-3.15, -0.36, 24.9], [-4.86, 5.22, 24.87], [-1.39, 3.29, 24.95], [-2.17, 6.1, 24.81], [-4.08, 2.4, 24.9], [-3.98, 2.42, 22.6], [-2.3, 6.1, 22.67], [-4.82, 5.07, 22.78], [-1.28, 3.45, 22.86], [-3.05, 4.23, 22.78], [-0.39, 5.25, 22.74], [-5.83, 3.32, 22.79], [-2.19, 1.51, 22.78], [-4.06, 7.02, 22.86], [-3.92, 7.08, 20.7], [-2.24, 1.51, 20.68], [-0.27, 5.24, 20.49], [-5.82, 3.36, 20.6], [-3.14, -0.29, 20.58], [-4.71, 5.14, 20.74], [-1.26, 3.38, 20.75], [-2.18, 5.97, 20.66], [-3.95, 2.58, 20.49], [-12.9, 2.49, 31.06], [-11.2, -2.85, 31.04], [-0.52, 0.67, 31.05], [-10.19, 3.6, 31.07], [-12.03, 4.4, 31.37], [-9.37, 5.36, 31.31], [-1.34, 8.1, 31.36], [-11.08, 1.71, 31.2], [-13.01, -2.07, 31.38], [-12.81, -2.09, 29.26], [-11.22, 1.62, 29.03], [-9.31, 5.31, 29.18], [-1.45, 8.06, 29.24], [-12.03, -0.23, 29.12], [-0.49, 0.69, 29.07], [-10.25, 3.45, 29.13], [-11.1, -3.08, 28.99], [-12.92, 2.66, 29.12], [-12.78, 2.44, 27.12], [-11.22, -3.07, 26.87], [-0.42, 0.59, 26.94], [-10.32, 3.36, 27.08], [-12.02, 4.3, 26.99], [-9.39, 5.23, 26.98], [-1.34, 7.95, 27.07], [-11.1, 1.42, 26.91], [-12.94, -2.09, 27.13], [-12.79, -2.17, 25.03], [-11.19, 1.47, 24.88], [-9.29, 5.11, 24.91], [-1.39, 8.07, 24.94], [-12.01, -0.34, 24.91], [-0.4, 0.62, 24.88], [-10.25, 3.3, 24.97], [-11.03, -3.11, 24.82], [-12.95, 2.45, 25.02], [-12.8, 2.45, 22.94], [-11.11, -3.14, 22.69], [-0.47, 0.49, 22.8], [-10.25, 3.44, 22.87], [-12.01, 4.28, 22.85], [-9.21, 5.18, 22.88], [-1.39, 7.92, 22.81], [-11.05, 1.45, 22.87], [-12.93, -2.25, 22.91], [-12.88, -2.07, 19.98], [-11.19, 1.52, 20.87], [-9.5, 5.21, 20.81], [-1.48, 7.93, 20.61], [-11.88, -0.38, 20.5], [-0.44, 0.6, 20.71], [-10.34, 3.36, 20.8], [-11.31, -3.19, 20.55], [-12.92, 2.54, 20.9]], "largest_force_eV_per_A": 0.073}, "notes_on_the_results": {"warnings": ["The joined cell has rearranged, moving an atom of Ho in HoMg by 2.4 Å, and another search could end elsewhere.", "The crystals have begun to react or mix, and the values include that. These atoms have lost at least half of their shortest bonds to their own crystal, and are bonded to the other: 1 Ho of HoMg (from Mg to O)."]}, "run_times": ["structure search with the learned potential PET-MAD and D3 (222 atoms): 631 s on 16 vCPUs (AMD EPYC).", "r²SCAN+rVV10 relaxation of a slab in our DFT code, 5 runs (60 to 222 atoms): 36 to 2,855 s each on 16 vCPUs (AMD EPYC).", "r²SCAN+rVV10 single point of a slab in our DFT code, 2 runs (222 atoms): 415 to 426 s each on 60 vCPUs (AMD EPYC).", "r²SCAN+rVV10 single point of a slab in our DFT code, 3 runs (60 to 162 atoms): 90 to 436 s each on 16 vCPUs (AMD EPYC)."]}